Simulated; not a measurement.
{"formula": "CaFeAs2O7", "space_group": "P2_1/c", "property": "Bader charges", "method": {"name": "r²SCAN+U (U = 2.5 eV on Fe), with Bader's analysis of the density", "program": "our DFT code", "known_error": "In our tests on over 100 crystals, our DFT code's and VASP's mean charges of an element differed by 0.01 e in the median, and by about 0.3 e at most, in perchlorates, where our DFT code's match a calculation with all the electrons."}, "notes": ["Sites are numbered by element in the order of the structure's list, and are given only where an element's atoms differ by 0.05 e or more.", "A Bader charge is not an oxidation state: in a salt it's usually smaller, and in an alloy it also counts how the atoms share the space.", "Our own script averages the atoms' charges, and gives any maximum of the density on a bond between two like atoms of a non-metal or metalloid to those atoms.", "The remaining notes are on the crystal's structure and ground state.", "In our tests on oxides, the gap in r²SCAN with a U missed measured ones by 0.5 eV on average, and was about as often too wide as too narrow.", "r²SCAN+U can choose the wrong magnetic order, or give one to a crystal that really has none."], "structure": {"cell": {"a": 7.476, "b": 9.016, "c": 9.487, "beta": 111.67}, "sites": [["Ca", "4e", 0.2411, 0.0645, 0.0809], ["Fe", "4e", 0.3056, 0.0587, 0.6908], ["As", "4e", 0.0759, 0.7397, 0.7614], ["As", "4e", 0.4767, 0.7062, 0.0397], ["O", "4e", 0.0577, 0.6326, 0.6133], ["O", "4e", 0.1279, 0.2417, 0.7049], ["O", "4e", 0.1608, 0.5885, 0.264], ["O", "4e", 0.2455, 0.6498, 0.9212], ["O", "4e", 0.3704, 0.2045, 0.5525], ["O", "4e", 0.4788, 0.0794, 0.324], ["O", "4e", 0.4744, 0.6199, 0.6011]], "relaxed_in": "r²SCAN+U (U = 2.5 eV on Fe)", "starting_structure": "a calculated one from the Materials Project"}, "values": {"mean_charges_e": {"Ca": 1.67, "Fe": 1.53, "As": 2.85, "O": -1.27}, "charges_of_unlike_sites_e": {"O1": -1.28, "O2": -1.27, "O3": -1.28, "O4": -1.23, "O5": -1.28, "O6": -1.27, "O7": -1.28}, "mean_basin_volumes_Å3": {"Ca": 12.1, "Fe": 11.4, "As": 7.7, "O": 15.6}}, "ground_state": {"method": "r²SCAN+U", "program": "our DFT code", "energy_above_hull_meV_per_atom": 19, "magnetic_order": "antiferromagnetic"}, "run_times": {"this_property": ["Our DFT code, r²SCAN+U single point with Bader charges (88 atoms, 36 k-points, spin-polarised): 7.4 min on 16 vCPUs (AMD EPYC)."]}}